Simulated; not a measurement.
{"formula": "Cs2CuNi3F12", "space_group": "R-3m", "property": "electric field gradients and quadrupole couplings", "method": {"name": "r²SCAN+U (U = 3 eV on Cu and 2.4 eV on Ni)", "program": "our DFT code", "known_error": "These runs use our DFT code's usual PAW data, as the ground state did."}, "notes": ["The gradients are for atoms at rest. Vzz is the tensor's principal value of largest size. A coupling is the size of eQVzz/h, for the isotope's tabulated quadrupole moment Q (Stone, IAEA, INDC(NDS)-0833, 2021). A site's number counts its element's sites in the structure's order.", "The gradients are those of the magnetic state, whose order, uneven filling of the orbitals or slight distortion can give a site a gradient or an asymmetry that the structure's symmetry forbids. Where it makes a site's atoms differ, the largest is given. An NQR line leaves out the hyperfine field of that order, which would split it.", "The remaining notes are on the crystal's structure and ground state.", "r²SCAN+U can choose the wrong magnetic order, or give one to a crystal that really has none."], "caution": "Some of these results are doubtful; see the notes after them.", "structure": {"cell": {"a": 7.138, "c": 17.896}, "sites": [["Cs", "6c", 0, 0, 0.3748], ["Cu", "3a", 0, 0, 0], ["Ni", "9d", 0.5, 0, 0.5], ["F", "18h", 0.1267, 0.8733, 0.9406], ["F", "18h", 0.1286, 0.8714, 0.1903]], "relaxed_in": "r²SCAN+U (U = 3 eV on Cu and 2.4 eV on Ni)", "starting_structure": "a calculated one from the Alexandria database"}, "values": {"sites": {"Cs": {"Vzz_1e21_V_per_m2": -0.01}, "Cu": {"Vzz_1e21_V_per_m2": -0.32, "asymmetry": 0.0, "Vzz_axis": "along c", "isotope": "63Cu", "quadrupole_coupling_size_MHz": 1.71, "highest_NQR_line_MHz": 0.854}, "Ni": {"Vzz_1e21_V_per_m2": -2.1, "asymmetry": 0.05, "isotope": "61Ni", "quadrupole_coupling_size_MHz": 8.23, "highest_NQR_line_MHz": 4.12}, "F1": {"Vzz_1e21_V_per_m2": 14.3, "asymmetry": 0.26}, "F2": {"Vzz_1e21_V_per_m2": 14.8, "asymmetry": 0.28}}}, "ground_state": {"method": "r²SCAN+U", "program": "our DFT code", "energy_above_hull_meV_per_atom": 0, "magnetic_order": "ferrimagnetic"}, "notes_on_the_results": {"notes": ["By Löwdin's projections in our DFT code, Cu's d orbitals hold 8.81 electrons, and dxy + dx²−y² − (dxz + dyz)/2 − dz² is −0.01, with z along the axis of Vzz. These counts move charge from anions to cations, so they compare only between sites with like neighbours, and to about 0.03 electron. A positive imbalance makes Vzz more positive, but uneven p orbitals, which aren't counted, often outweigh it.", "The gradient at Ni is less sure than the known error says. In our repeats of gradients over 0.3 × 10²¹ V/m² that passed our other checks, our DFT code's and VASP's sizes differed by over a quarter at 17 of 48 sites of Ni, against 4% of the sites of most other elements.", "At Cs, Ni, F1 and F2, a coarser mesh of k-points may change the gradient by up to a quarter, or by 0.04 × 10²¹ V/m² where it is small.", "At Cs the asymmetry comes out as 0.00, and 133Cs's coupling and highest NQR line as 0.0004 and 0.0001 MHz. Only Vzz is given as a value, and it shows only that the gradient is near zero, since in a metal so small a one may be mostly the k-mesh's noise.", "The remaining notes are on the crystal's structure and ground state.", "The electrons with a U may settle in several states, and this is the lowest that a search found in this cell.", "The crystal comes out as a metal with its U, which suits insulators: a U favours moments, and an order of charges or orbitals that would open a gap can be missed."]}, "run_times": {"this_property": ["Our DFT code, r²SCAN+U single point with electric field gradients (18 atoms, 9×9×9 k-mesh, spin-polarised): 1.7 min on 16 vCPUs (Intel Xeon).", "Our DFT code, r²SCAN+U single point with electric field gradients on a coarser k-mesh as a check (18 atoms, 7×7×7 k-mesh, spin-polarised): 2.4 min on 4 vCPUs (Intel Xeon).", "Our DFT code, r²SCAN+U single point (18 atoms, 196 k-points, spin-polarised): 28 s on 16 vCPUs (Intel Xeon).", "Together these used 44 vCPU-minutes."]}}